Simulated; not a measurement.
{"formula": "Y4In", "space_group": "C2/m", "property": "Bader charges", "method": {"name": "r²SCAN, with Bader's analysis of the density", "program": "our DFT code", "known_error": "In our tests on over 100 crystals, our DFT code's and VASP's mean charges of an element differed by 0.01 e in the median, and by about 0.3 e at most, in perchlorates, where our DFT code's match a calculation with all the electrons."}, "notes": ["Sites are numbered by element in the order of the structure's list, and are given only where an element's atoms differ by 0.05 e or more.", "A Bader charge is not an oxidation state: in a salt it's usually smaller, and in an alloy it also counts how the atoms share the space.", "Our own script averages the atoms' charges, and gives any maximum of the density on a bond between two like atoms of a non-metal or metalloid to those atoms.", "Electrons between the atoms, as in an electride, count as an atom's unless the density has a maximum there.", "The remaining notes are on the crystal's structure and ground state.", "r²SCAN can give a metal moments that are too large, or that the real one lacks, and can choose the wrong order."], "values": {"mean_charges_e": {"Y": 0.56, "In": -2.24}, "charges_of_unlike_sites_e": {"Y1": 0.5, "Y2": 0.68, "Y3": 0.62, "Y4": 0.34, "Y5": 0.7}, "mean_basin_volumes_Å3": {"Y": 26.3, "In": 44.8}}, "structure": {"cell": {"a": 17.95, "b": 4.902, "c": 6.937, "beta": 100.94}, "sites": [["Y", "2a", 0, 0, 0], ["Y", "2c", 0, 0, 0.5], ["Y", "4i", 0.1928, 0, 0.0986], ["Y", "4i", 0.2017, 0, 0.6005], ["Y", "4i", 0.4003, 0, 0.2074], ["In", "4i", 0.4024, 0, 0.7024]], "relaxed_in": "r²SCAN", "starting_structure": "a calculated one from the Alexandria database"}, "ground_state": {"method": "r²SCAN", "program": "our DFT code", "energy_above_hull_meV_per_atom": 71, "magnetic_order": "ferromagnetic"}, "run_times": {"this_property": ["Our DFT code, r²SCAN single point with Bader charges (10 atoms, 384 k-points, spin-polarised): 2.1 min on 16 vCPUs (AMD EPYC)."]}}